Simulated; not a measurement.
{"formula": "K3CeU2O9", "space_group": "P3m1", "property": "magnetic ground state among collinear orders", "method": {"name": "r²SCAN+U (U = 1 eV on Ce and 1 eV on uranium)", "program": "dft", "known_error": "On oxides and halides of Ce and uranium we have tested it on only two measured magnets, which are too few to give its error."}, "notes": ["The moments are spins alone, and a site's is that within a sphere whose radius is about 0.4 of its atom's shortest bond.", "A label such as U2 counts that element's sites, in the structure's order.", "The values with spin–orbit coupling rest on a further run, with no atom moved and the spins started along c. All the others leave it out. A small change in an actinide's spin doesn't show that the coupling matters little.", "The moments on uranium are the spins alone, without the orbital moment, which opposes the spin and is usually as large or larger. The real moments on uranium, and their order, may be quite different, or they may vanish.", "In our tests on UO₂, CeO₂ and CeF₃, the gap in r²SCAN+U was about 1 to 3 eV too narrow (against the measured gaps in Chen and Kaltsoyannis, J. Phys. Chem. C 126, 11426, 2022; Lukens et al., Chemical Science, 2023; and Itoh et al., Journal of Luminescence, 2009).", "With spin–orbit coupling a gap in r²SCAN+U is usually too narrow, so it needn't be nearer the real one than the gap without.", "With a U, an order of the f orbitals can distort a crystal far more than it really does."], "caution": "Some of these results are doubtful; see the notes after them.", "values": {"magnetic_order": "ferromagnetic", "kind_of_order_is_decided_in_this_method": false, "net_moment_μB_per_formula_unit": 1.0, "magnetisation_T": 0.048, "site_moments_μB": {"U2": 0.89}, "with_spin_orbit": {"sizes_of_spin_moments_μB": {"U": {"from": 0.02, "to": 0.83}}, "net_spin_moment_μB_per_formula_unit": 0.94}, "without_it_on_the_same_k_points": {"sizes_of_spin_moments_μB": {"U": {"from": 0.02, "to": 0.89}}, "net_spin_moment_μB_per_formula_unit": 1.0}, "list_of_orders": [{"order": "spins opposed in 2/3 of the U2–U2 pairs at 6.11 Å and all at 7.49 Å", "energy_meV_per_magnetic_atom": 0.0}, {"order": "parallel spins", "energy_meV_per_magnetic_atom": 0}, {"order": "spins opposed in none of the U2–U2 pairs at 6.11 Å and all at 7.49 Å", "energy_meV_per_magnetic_atom": 0.0}, {"order": "spins opposed in 2/3 of the U2–U2 pairs at 6.11 Å and none at 7.49 Å", "energy_meV_per_magnetic_atom": 0.1}]}, "structure": {"cell": {"a": 6.112, "c": 7.488}, "sites": [["K", "1a", 0, 0, 0], ["K", "1b", "1/3", "2/3", 0.3345], ["K", "1c", "2/3", "1/3", 0.6614], ["Ce", "1a", 0, 0, 0.4964], ["U", "1b", "1/3", "2/3", 0.8337], ["U", "1c", "2/3", "1/3", 0.1655], ["O", "3d", 0.174, 0.826, 0.6759], ["O", "3d", 0.4965, 0.5035, 0.9956], ["O", "3d", 0.8293, 0.1707, 0.3271]], "relaxed_in": "r²SCAN+U (U = 1 eV on Ce and 1 eV on uranium)", "starting_structure": "a calculated one from the Alexandria database"}, "ground_state": {"method": "r²SCAN+U", "program": "dft", "energy_above_hull_meV_per_atom": 31}, "notes_on_the_results": {"notes": ["By their coarse meshes of k-points, the list's energies can be several meV off.", "The lowest orders that were compared lie within 1 meV per magnetic atom of each other, so in this method the crystal would order only below about 10 K, if at all, unless other pairs of spins couple more strongly.", "The crystal's structure is within 0.1 Å of space group P-3m1.", "The crystal's relaxation began in space group P-3m1 with 15 atoms in the primitive cell, and didn't keep that symmetry.", "The magnetic order is undecided, since the lowest states are too close to rank with confidence. One of them has opposed spins and no net moment, and the values are for another.", "This is the lowest state found from five collinear starts. The list's distances and energies, per magnetic atom, are from rougher runs with fewer k-points, on the structure relaxed from parallel spins. With the full k-points, and relaxed only where that promised a gain, the best other state lies within 0.1 meV per magnetic atom of it. The list leaves out the state without moments, which lies at +856. The atoms that count as magnetic here are half of the U.", "The electrons with a U may settle in several states, and this is the lowest that a search found in this cell. The orbitals with a U have less symmetry than the starting structure, and the atoms were free to follow. A run that starts from free atoms' orbitals, with high parallel spins, ends instead in a metal. That lies 9 meV per atom above the lowest state that a search of the orbitals finds, with both on a starting guess that a learned potential had relaxed and DFT hadn't."]}}